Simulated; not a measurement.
{"property": "capture of carriers at a defect's level", "host": "Hf₀.₅Zr₀.₅O₂ in hafnia's polar orthorhombic form, with Hf and Zr in alternate (001) planes", "formula": "HfZrO4", "space_group": "Pc", "defect": "W on a site of Hf next to a vacancy of O", "symbol": "W_Hf–v_O", "level": "(+2/+1)", "lies_on": "site 3 of O's 4 kinds (2 Hf and 2 Zr at a mean 2.19 Å in the crystal)", "series": ["Capture at the levels of W_Hf–v_O in Hf₀.₅Zr₀.₅O₂ in hafnia's polar orthorhombic form, with Hf and Zr in alternate (001) planes", "Capture at the (+2/+1) level of W_Hf in Hf₀.₅Zr₀.₅O₂ in hafnia's polar orthorhombic form, with Hf and Zr in alternate (001) planes, alone and with a neighbouring defect", "Capture at the (+2/+1) level of v_O in Hf₀.₅Zr₀.₅O₂ in hafnia's polar orthorhombic form, with Hf and Zr in alternate (001) planes, alone and with a neighbouring defect"], "method": "Every value is calculated by DFT, and not measured, in our plane-wave PAW DFT code. Each is under its method's name: the screened hybrid HSE06; DD-r²SCAN, which is r²SCAN with a share of 1/ε∞ = 0.205 of unscreened exact exchange; the middle-range hybrid HISS; or plain r²SCAN, whose gap is too narrow. The cell has 144 sites, on r²SCAN's lattice, with one mean-value k-point and smooth cutoffs centred on 510 eV (HSE06 and HISS) and 540 eV (DD-r²SCAN and r²SCAN). Each charge's start came from a search of many sites, shapes and spins in r²SCAN and HSE06, on an earlier build. HSE06 relaxed those starts. To find two states that a downhill path joins, one charge's structure is then given the other charge and relaxed. Each method relaxed both states at those spins, and followed each along the line through the minima, with closed shells kept unpolarised. Lower electronic states were searched for at both minima's structures, and not at the other points. The points take a looser SCF tolerance than the default, which moved a test's energy by under 0.2 meV. Where the carrier leaves its orbital on the defect, the difference of the two curves is extended as a straight line. Levels have Kumagai and Oba's correction (Phys. Rev. B 89, 195205), and count from that method's own band edges. The ions beyond the cell are added, as a second vibration that a point charge displaces, to the relaxation energies, Huang–Rhys factors, light, barriers and cross-sections. Cross-sections follow Alkauskas, Yan and Van de Walle (Phys. Rev. B 90, 075202), on each method's anharmonic curves. All take HSE06's electron–phonon coupling with the bands within 26 meV of the edge, uncorrected for the cell's charge, and a point charge's Sommerfeld factor at HSE06's harmonic mean mass. That analysis is by our own code. There is no spin–orbit coupling, dispersion term, vibrational entropy or narrowing of the gap by vibrations.", "lab_check": {"result": "This kind missed most of the marks that were set before it was compared with measurements. Only its levels passed. The figures are HSE06's, mostly for Si, Ge and GaN, and no gate oxide or silicon nitride was checked.", "levels": "Passed in HSE06 and DD-r²SCAN, and missed in the other two. 55 of 57 were found, and missed by 0.13 eV on average (10% of the gap), and by up to 0.67. DD-r²SCAN's missed by 0.13, HISS's by 0.18 and r²SCAN's by 0.28. Differences within a host missed by 0.14 eV, which is 90% of their mean size, though those over 0.2 eV had the right sign in 93% of pairs. The only three in oxides (Ga₂O₃ and ZnO) were all about 0.4 eV too shallow (34 to 71% of their depth). HSE06's gaps of GaN and AlN are 8% too narrow, and the other hybrids' 5 to 16% too wide. Oxides' gaps may be further off.", "relaxation_energies": "Missed. 20 were too large by 0.17 eV on average (53% of the measured mean), as an offset and not a factor, and the other hybrids' were larger still. In GaN about 0.07 eV of that comes from how the measured ones are defined. Changes within a host were good to 28%, and those over 0.1 eV had the right sign in 96% of pairs. Ten phonon energies were 37% too low, largely as they leave out the ions beyond the cell.", "light": "Missed. All 16 energies were too low, by 0.45 eV on average (17%; DD-r²SCAN's missed by 12% and HISS's by 11%) and by up to 1.3 in ZnO, though changes over 0.2 eV within a host all had the right sign. Ten widths in GaN were within 11% on average, but their order was unreliable.", "cross_sections": "Missed badly. 30 of 44 got a value. The 16 that release under three times their relaxation energy were off by a median factor of 10, and by up to 10⁵. The other 14 were off by a median factor of about 6,000, and by up to 10¹⁰ or more, nearly all too low, as were all 7 at attractive centres.", "barriers": "Missed. The cross-sections' own had a value for only 11, which missed by 0.02 eV on average, or as much as their size. Of the 16 classical barriers on the curves, 8 were under 0.1 eV, and the rest were 0.12 to 2.3 eV. So a high barrier or a small cross-section here doesn't show that the real capture is slow."}, "known_error": "A random sample, of 69 levels of 25 defects, was repeated in HSE06 in a cell about twice as large, at one k-point. In gaps over 2 eV the levels moved by 0.3% of the gap on average, the relaxation energies by 1.5% of their mean and the barriers by 5% of theirs. In narrower gaps those were 1.3%, 7% and 27%, the last mostly in a few cases. Cross-sections typically moved under twofold, but at worst by over 10⁵ (in Ge). By the later, fuller set of those repeats, about one in nine distances between the minima, and one in seven Huang–Rhys factors, moved by 10% or more. Searching 26 crossings in all coordinates changed their barriers by about 20% of their mean, and lowered 5 by over 0.1 eV. In a small cell, VASP's HSE06 repeated 172 sums of the two relaxation energies to 0.3% of their mean in the wider gaps, and to 0.5% in the narrower. In one more it ended in another electronic state, and was 55% higher. A barrier that rests on an extended curve is rough. Searching 61 defects again, with three times the random moves, found a lower state at 7 of their 183 stable charges (4%).", "definitions": "Q is the mass-weighted distance along the straight line from the higher charge's minimum (x = 0) to the lower's (x = 1). A charge's relaxation energy is its energy at the other's structure above its own minimum. Its phonon energy is from the cell's curvature along Q about that minimum, and its Huang–Rhys factor counts the phonons in its relaxation. A barrier on the curves is the least classical energy at which the two states meet, with the carrier at its band's edge. Tunnelling or a crossing off the line can make a real activation energy far lower, and a repulsive centre's field adds to it. Marcus's is (released − λ)²/4λ, for the mean relaxation energy λ, where the two are within twofold. A capture is inverted if it releases more than the final charge's relaxation energy. Light's energies are vertical ones, between the level and that band's edge. They're given where they lie in the gap and both charges keep the carrier on the defect, and don't show that it glows. A width is at half height, for a Gaussian. It takes one vibration along the line for all those in the cell, and so is narrower than they would give wherever soft and stiff ones both take part. A cross-section is for direct capture by many phonons alone, into one final structure, and is the coefficient over √(3kT/m), with the density-of-states mass. It leaves out capture through excited or hydrogen-like states, other vibrations, Auger capture and light, so a real one can be far larger. The carrier is taken to be in its band, though many oxides trap holes by themselves. A host's atom between the sites, with an empty site beside it, has sometimes just swung aside by about 1 Å, with its bonds whole. A small v is a vacancy.", "notes_with_values_in_HSE06_unless_they_name_another_method": ["In this host HSE06 traps a hole with no defect, about 0.35 eV from its band's edge. So a defect binds one only by as much as its level is deeper than that.", "Some of these results are doubtful; see the notes after them."], "band_gap_eV": {"HSE06": 5.62, "DD-r²SCAN": 6.33, "HISS": 6.49, "r²SCAN": 4.47}, "level_above_valence_band_eV": {"HSE06": 3.39, "DD-r²SCAN": 3.7, "HISS": 3.92, "r²SCAN": 2.69}, "distance_between_the_minima_u½Å": {"HSE06": 2.13, "DD-r²SCAN": 2.15, "HISS": 2.29, "r²SCAN": 1.99}, "longest_move_of_an_atom_Å": {"HSE06": 0.1, "DD-r²SCAN": 0.1, "HISS": 0.11, "r²SCAN": 0.09}, "part_of_each_relaxation_energy_from_ions_beyond_the_cell_eV": 0.29, "states": [{"charge": 2, "net_spin_μB": 0, "structure_in_HSE06": "One W lies on a 7-fold site of Hf, with 6 O at 1.83 to 2.18 Å. A 4-fold site of O is empty, 2.20 Å from the W.", "relaxation_energy_eV": {"HSE06": 0.85, "DD-r²SCAN": 0.89, "HISS": 0.93, "r²SCAN": 0.79}, "phonon_energy_meV": {"HSE06": 33, "DD-r²SCAN": 34, "HISS": 33, "r²SCAN": 33}, "Huang_Rhys_factor": {"HSE06": 21.0, "DD-r²SCAN": 21.0, "HISS": 23.0, "r²SCAN": 19.0}}, {"charge": 1, "net_spin_μB": 1, "structure_in_HSE06": "One W lies on a 7-fold site of Hf, with 6 O at 1.95 to 2.15 Å. A 4-fold site of O is empty, 2.11 Å from the W.", "relaxation_energy_eV": {"HSE06": 0.85, "DD-r²SCAN": 0.88, "HISS": 0.94, "r²SCAN": 0.77}, "phonon_energy_meV": {"HSE06": 32, "DD-r²SCAN": 32, "HISS": 32, "r²SCAN": 32}, "Huang_Rhys_factor": {"HSE06": 21.0, "DD-r²SCAN": 22.0, "HISS": 24.0, "r²SCAN": 19.0}}], "electron_capture": {"reaction": "W_Hf–v_O(+2) + e⁻ → W_Hf–v_O(+1)", "centre": "attractive", "energy_released_eV": {"HSE06": 2.22, "DD-r²SCAN": 2.63, "HISS": 2.58, "r²SCAN": 1.78}, "barrier_rests_on_an_extended_curve_in": "r²SCAN", "Marcus's_barrier_eV": {"HSE06": 0.55, "DD-r²SCAN": 0.86, "HISS": 0.72, "r²SCAN": 0.32}, "emitted_light_eV": {"HSE06": 1.37, "DD-r²SCAN": 1.75, "HISS": 1.64, "r²SCAN": 1.01}, "its_width_at_0_K_eV": {"HSE06": 0.48, "DD-r²SCAN": 0.49, "HISS": 0.5, "r²SCAN": 0.46}, "absorbed_light_that_frees_the_carrier_eV": {"HSE06": 3.08, "DD-r²SCAN": 3.51, "HISS": 3.51, "r²SCAN": 2.57}, "doubts_on_the_cross_section": "An attractive centre often captures much faster through its hydrogen-like states.", "direct_multiphonon_cross_section_at_300_K_cm²": {"HSE06": 5e-19, "DD-r²SCAN": 1.2e-21, "HISS": 1.7e-20, "r²SCAN": 3.9e-17}, "its_range_among_the_hybrids_in_decades": 2.6, "in_HSE06": {"coupling_eV_per_u½Å": 0.016, "coupling_taken_at": "W_Hf–v_O(+1)", "Sommerfeld_factor_at_300_K": 18.0, "coefficient_at_300_K_cm³_per_s": 4.3e-12, "cross_section_cm²": {"150 K": 1.6e-19, "450 K": 2.2e-18}, "its_activation_energy_near_300_K_eV": 0.08}}, "hole_capture": {"reaction": "W_Hf–v_O(+1) + h⁺ → W_Hf–v_O(+2)", "centre": "repulsive", "energy_released_eV": {"HSE06": 3.39, "DD-r²SCAN": 3.7, "HISS": 3.92, "r²SCAN": 2.69}, "barrier_on_the_curves_eV": {"HISS": "over 2.5"}, "Marcus's_barrier_eV": {"HSE06": 1.89, "DD-r²SCAN": 2.25, "HISS": 2.37, "r²SCAN": 1.17}, "emitted_light_eV": {"HSE06": 2.54, "DD-r²SCAN": 2.82, "HISS": 2.98, "r²SCAN": 1.9}, "its_width_at_0_K_eV": {"HSE06": 0.48, "DD-r²SCAN": 0.49, "HISS": 0.49, "r²SCAN": 0.47}, "absorbed_light_that_frees_the_carrier_eV": {"HSE06": 4.25, "DD-r²SCAN": 4.58, "HISS": 4.86, "r²SCAN": 3.46}, "doubts_on_the_cross_section": "In HSE06 the capture releases over three times its relaxation energy, where one vibration gives far too little, and other routes usually take over.", "direct_multiphonon_cross_section_at_300_K_cm²": {"HSE06": "under 1e-24", "DD-r²SCAN": "under 1e-24", "HISS": "under 1e-24", "r²SCAN": "under 1e-24"}, "in_HSE06": {"coupling_eV_per_u½Å": 0.0045, "coupling_taken_at": "W_Hf–v_O(+2)", "Sommerfeld_factor_at_300_K": 0.016}}, "agreement_between_methods": {"the_level_lies": {"in the gap's upper half": "HSE06, DD-r²SCAN, HISS and r²SCAN"}, "the_lower_barrier_on_the_curves_is": {"the electron's": "HSE06, DD-r²SCAN, HISS and r²SCAN"}, "the_electron's_capture_is": {"inverted": "HSE06, DD-r²SCAN, HISS and r²SCAN"}, "the_hole's_capture_is": {"inverted": "HSE06, DD-r²SCAN, HISS and r²SCAN"}, "range_of_λ_among_the_hybrids_as_percent_of_its_mean": 9}, "atoms_in_HSE06": {"orbital_that_takes_the_carrier": "By Löwdin's projections at x = 0.5 and one k-point, which can make like atoms differ, it has 71% on W1 (mostly d) and 6% on O1 (mostly p), and 1% on the half of the atoms that is furthest from the defect.", "bonds_and_near_distances_that_change_most_Å_from_+2_to_+1": ["Hf1–W1 3.759 → 3.641", "O1–W1 1.829 → 1.947", "O1–Hf2 2.303 → 2.191", "Zr2–W1 3.452 → 3.348", "Zr1–W1 3.497 → 3.406", "Zr3–O1 2.293 → 2.212", "Zr2–O10 2.995 → 3.070", "O2–W1 1.967 → 2.039", "O3–W1 2.051 → 2.114"], "shortest_distances_between_a_vacancy's_neighbours_Å": ["Zr–W 3.45 → 3.35 (3.43 in the perfect crystal)", "Zr–W 3.50 → 3.41 (3.48 in the perfect crystal)", "Zr–Zr 3.63 → 3.55 (3.54 in the perfect crystal)", "Hf–Zr 3.65 → 3.59 (3.48 in the perfect crystal)", "Hf–W 3.76 → 3.64 (3.53 in the perfect crystal)", "Hf–Zr 4.04 → 3.98 (3.90 in the perfect crystal)"], "columns": "atom | place at x = 0, in Å from the defect's middle | move to x = 1, in Å | moments at x = 0 and 1, in μB | Bader charges likewise", "nearest_atoms": ["O1 | -1.31 2.22 -0.07 | -0.07 0.02 -0.03 | 0.00 0.04 | -1.22 -1.31", "O2 | -1.76 -0.29 1.84 | -0.04 -0.01 -0.01 | 0.00 0.02 | -1.31 -1.34", "O3 | 0.03 1.63 2.35 | 0.02 0.03 0.01 | 0.00 0.02 | -1.31 -1.32", "O4 | 1.17 1.57 -0.02 | 0.03 0.01 0.00 | 0.00 0.01 | -1.34 -1.34", "O5 | -1.98 -0.28 -0.59 | -0.03 -0.01 -0.02 | 0.00 0.02 | -1.36 -1.36", "Zr1 | -0.84 -1.72 -1.89 | 0.02 0.03 0.01 | 0.00 -0.02 | 2.65 2.61", "O6 | 0.76 -0.66 1.70 | 0.01 0.00 0.04 | 0.00 0.01 | -1.39 -1.38", "Zr2 | 1.83 0.75 -1.85 | -0.03 -0.03 0.01 | 0.00 0.00 | 2.68 2.63", "O7 | 0.79 -0.71 -2.97 | 0.00 -0.01 -0.04 | 0.00 0.00 | -1.41 -1.41", "Hf1 | 2.23 -1.79 0.73 | -0.02 0.02 -0.02 | 0.00 -0.01 | 2.75 2.73", "O8 | 3.03 -0.44 -0.62 | 0.03 0.02 0.00 | 0.00 0.00 | -1.40 -1.40", "O9 | 1.19 -3.24 -0.20 | 0.01 -0.02 0.02 | 0.00 0.00 | -1.39 -1.39", "Hf2 | -3.16 3.38 0.68 | 0.04 -0.03 -0.02 | 0.00 0.01 | 2.79 2.78", "Zr3 | -0.79 3.40 -1.96 | -0.03 -0.04 0.04 | 0.00 0.01 | 2.75 2.74", "O10 | 3.80 2.26 -0.17 | 0.02 0.02 0.03 | 0.00 0.00 | -1.38 -1.38"]}, "curves_in_HSE06": {"columns": "x | Q in u½Å | the cell's energy in eV above its own minimum, of W_Hf–v_O(+2) | of W_Hf–v_O(+1). Brackets mark a point that the curve leaves out, as one charge's electrons are changing their state there or before it, and a dash one that wasn't obtained.", "points": ["-1.96 | -4.18 | 2.612 | –", "-1.46 | -3.12 | 1.412 | (3.311)", "-0.98 | -2.09 | 0.612 | 2.273", "-0.49 | -1.04 | 0.147 | 1.275", "0.00 | 0.00 | 0.000 | 0.568", "0.25 | 0.53 | 0.037 | 0.317", "0.50 | 1.07 | 0.146 | 0.140", "0.75 | 1.60 | 0.324 | 0.035", "1.00 | 2.13 | 0.569 | 0.000", "1.50 | 3.20 | 1.250 | 0.137", "2.05 | 4.37 | 2.279 | 0.597", "2.61 | 5.57 | 3.632 | 1.399", "3.20 | 6.82 | 5.366 | 2.603"]}, "host_crystal": {"primitive_cell_Å": ["0.0000 5.0511 0.0000", "-0.0077 0.0000 5.0781", "5.2654 0.0000 -0.0080"], "supercell_matrix": [[-2, 1, -1], [1, -2, -1], [-1, -2, 1]], "nearest_image_Å": 12.5, "means_over_directions_in_r²SCAN": {"optical_permittivity": 4.88, "static_permittivity": 23.6, "mean_longitudinal_optical_phonon_meV": 83}, "masses_of_one_band_and_valley_in_HSE06": {"electron": {"density_of_states": 1.8, "harmonic_mean": 1.8}, "hole": {"density_of_states": 2.5, "harmonic_mean": 1.7}}}, "notes_on_the_results": {"notes_with_values_in_HSE06_unless_they_name_another_method": ["In the search for starts W_Hf–v_O(+2) had another spin within 0.1 eV, so its spin is undecided."]}, "run_times": ["HSE06 relaxation and search for lower electronic states in our DFT code, 3 runs (143 atoms): 38 to 51 s each on one H100.", "HSE06 in our DFT code: both charges' relaxations, the points of both curves, and the searches for lower electronic states (143 atoms): 303 s on one H100.", "HSE06 relaxation of the perfect supercell, and band edges in the primitive cell, in our DFT code (144 atoms): 24 s on one H200.", "HSE06 electron–phonon couplings with the band edges in our DFT code (143 atoms): 159 s on one H100.", "DD-r²SCAN in our DFT code: both charges' relaxations, the points of both curves, and the searches for lower electronic states (143 atoms): 402 s on one H100.", "DD-r²SCAN relaxation of the perfect supercell, and band edges in the primitive cell, in our DFT code (144 atoms): 24 s on one H200.", "HISS in our DFT code: both charges' relaxations, the points of both curves, and the searches for lower electronic states (143 atoms): 461 s on one H100.", "HISS relaxation of the perfect supercell, and band edges in the primitive cell, in our DFT code (144 atoms): 34 s on one H200.", "r²SCAN in our DFT code: both charges' relaxations, the points of both curves, and the searches for lower electronic states (143 atoms): 1,622 s on 32 vCPUs (AMD EPYC 9755).", "r²SCAN relaxation of the perfect supercell, and band edges in the primitive cell, in our DFT code (144 atoms): 17 s on 32 vCPUs (AMD EPYC)."]}